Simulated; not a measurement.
{"formula": "La2Pd2Pb", "space_group": "P4/mbm", "property": "relaxed structure and formation energy", "method": {"name": "r²SCAN", "program": "dft", "known_error": "On alloys and other crystals with few anions or none in our tests, it missed measured formation enthalpies by 0.05 eV per atom and volumes by 1.5% on average. Its competing phases and elements may have used one too. Put on one zero, their energies agreed within 0.13 meV per atom in nine of ten, but about one magnetic run in fifty ended in another state."}, "notes": ["A learned potential took the relaxation's first steps, and DFT finished it. No distortion of lower symmetry was looked for, except any that an order of spins or orbitals brings, so the crystal may be unstable against one.", "The values with spin–orbit coupling rest on a further run, with no atom moved. All the others leave it out.", "The hull is built from a list of measured and predicted phases of these elements, in the same method. Most of those were relaxed by a learned potential and then loosely by DFT, which in a few left the potential's cell as it was.", "In our tests the cohesive energies of 22 transition metals missed by 0.4 eV per atom on average, and a compound carries its elements' errors in proportion.", "Without spin–orbit coupling, which lowers free atoms of Tl, Pb, Bi and Po, the cohesive energy is too high.", "The states at the Fermi level are averaged over about 0.1 eV.", "The formation energy is relative to double hcp La, fcc Pd (ferromagnetic in r²SCAN, unlike the real metal; the moments lower it by about 10 meV per atom) and fcc Pb.", "Our list of phases has no other structure of this formula, so none was compared."], "values": {"formation_energy_eV_per_atom": -0.907, "energy_above_hull_meV_per_atom": 0, "cohesive_energy_eV_per_atom": 4.68, "band_gap_eV": 0.0, "states_at_fermi_level_per_eV_per_atom": 0.52, "unenhanced_sommerfeld_coefficient_mJ_per_K2_per_mol_of_atoms": 1.23, "density_g_per_cm3": 9.16, "volume_Å3_per_atom": 25.3, "magnetic_order": "none", "formation_energy_with_spin_orbit_eV_per_atom": -0.911, "band_gap_with_spin_orbit_eV": 0.0, "states_at_fermi_level_with_spin_orbit_per_eV_per_atom": 0.54, "dimensions_of_bonding": 3, "is_polar": false, "nearest_neighbours_Å": {"Pd–Pd": 2.8, "La–Pd": 2.98, "Pd–Pb": 3.18}, "neighbours": {"La": "6 Pd (2 at 2.98 and 4 at 3.15 Å), 4 Pb at 3.54 Å and 2 La at 3.92 Å", "Pd": "1 Pd at 2.80 Å, 6 La (2 at 2.98 and 4 at 3.15 Å) and 2 Pb at 3.18 Å", "Pb": "4 Pd at 3.18 Å and 8 La at 3.54 Å"}, "shortest_distances_of_other_pairs_Å": {"Pb–Pb": 3.92}, "lowest_mixture_of_other_formulas": [{"formula": "La3Pd5", "space_group": "Fdd2", "share_of_atoms": 0.457, "formation_energy_eV_per_atom": -0.879, "structure_is_by_analogy": true}, {"formula": "LaPdPb", "space_group": "P-62m", "share_of_atoms": 0.343, "formation_energy_eV_per_atom": -0.859, "structure_is_from": "the Materials Project"}, {"formula": "La4Pb3", "space_group": "I-43d", "share_of_atoms": 0.2, "formation_energy_eV_per_atom": -0.848, "structure_is_from": "the Materials Project"}], "energy_above_that_mixture_meV_per_atom": -41}, "measured": ["Measured at an unlisted temperature: a = 7.951 Å and c = 3.934 Å (Journal of Alloys and Compounds 370, 217, 2004; COD 1532870). The relaxed volume is 1.7% larger. In the measured cell, the relaxed fractional coordinates put every atom within 0.02 Å of its measured place.", "Measured: volume 24.87 Å³/atom (diffraction)."], "structure": {"cell": {"a": 8.036, "c": 3.918}, "sites": [["La", "4g", 0.1793, 0.6793, 0], ["Pd", "4h", 0.3767, 0.8767, 0.5], ["Pb", "2b", 0, 0, 0.5]], "relaxed_in": "r²SCAN", "before_relaxation": {"source": "a measured one from the Crystallography Open Database", "space_group": "P4/mbm", "cell": {"a": 7.951, "c": 3.934}, "sites": [["La", "4g", 0.1778, 0.6778, 0], ["Pd", "4h", 0.3767, 0.8767, 0.5], ["Pb", "2b", 0, 0, 0.5]]}}, "notes_on_the_results": {"notes": ["The relaxed crystal is itself among the listed phases, one from the Materials Project, and the Materials Project or the COD lists a sample in its space group.", "No lower state came from starting with parallel or opposed spins."]}, "run_times": {"relaxation_and_ground_state": ["The learned potential PET-MAD, first guess at the structure, which DFT may not use (10 atoms): 9 s on 4 vCPUs (AMD EPYC).", "r²SCAN single point, 9 runs (10 atoms): from 11 s (126 k-points, light settings) to 39 s (126 k-points, spin-polarised, light settings) on 4 vCPUs (AMD EPYC), summing to 3.0 min.", "r²SCAN single point, 3 runs (20 atoms, 72 k-points, spin-polarised, light settings): 15 to 17 s each on 16 vCPUs (AMD EPYC), summing to 49 s.", "r²SCAN relaxation (10 atoms, 160 k-points, 5 steps): 11 s on 16 vCPUs (AMD EPYC).", "r²SCAN single point with band energies (10 atoms, 180 k-points, bands at 109 k-points): 12 s on 16 vCPUs (AMD EPYC).", "r²SCAN single point with density of states (10 atoms, 108 k-points, 864-point k-mesh for the density of states): 10 s on 16 vCPUs (AMD EPYC).", "r²SCAN+SOC single point with density of states (10 atoms, 108 k-points, 864-point k-mesh for the density of states): 43 s on 16 vCPUs (AMD EPYC).", "Together these used 46 vCPU-minutes."]}}